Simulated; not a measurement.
{"material": "amorphous Si₂₀Ge₇Se₇₃", "family": "selector and phase-change alloys", "design": {"base": "Se", "second": "Ge", "second_percent": 7, "third": "Si", "third_percent": 20, "fourth": null, "fourth_percent": 0}, "nominal_atomic_percent": {"Ge": 7.0, "Se": 73.0, "Si": 20.0}, "method": "One cell of this glass, which learned potentials quenched from the melt and DFT then relaxed. One cell's values scatter about the glass's. The melts were cooled under a load, which was chosen to bring six trial glasses near their measured densities. So fast a quench leaves more disorder than a real glass has, and the composition may really crystallise or unmix. VASP then calculated the cells in r²SCAN+rVV10 at one k-point, without spin. A cell counts as relaxed if no force is over 0.15 eV/Å. A learned potential proposes how the ions follow a strain or a field, and directions in which it slides are pinned. That can leave one cell's modulus a fifth too high. The moduli are Voigt's averages, an upper bound. Neighbours are counted within 0.4 Å of the sum of their covalent radii but not across four-membered rings, and their means are over the atoms. The mean bond length averages each kind of bond's median. The formation energy is from the elements' crystals and molecules, whose runs had their own cutoff and k-meshes, with no correction. The electrons' responses are plain r²SCAN's. The spectrum is of independent electrons on a finer mesh, with the empty bands raised by HSE06's shift. Tauc's line is fitted where α is 100,000 to 400,000 per cm. The index is at 1550 nm, from that spectrum alone. The index leaves out the defects' absorption, below the Tauc gap or under 0.25 eV in r²SCAN. A nearly gapless cell's index can be a fifth from the others'.", "check_against_measurements": {"summary": "Against measurements on chalcogenide films and glasses, this method's mean error, and its root-mean-square error in a change, were: density 3% low and 4% (32 cases, and 1 with no value); Young's modulus 14% low and 20% (32 cases); index 7% high and 11% (18 cases); dielectric constant κ 4% high and 24% (8 cases, and 2 with no value); Tauc gap 22% low and 29% (27 cases). Over amorphous materials of all sorts, they were 1% high and 2% for 50 bond lengths, and 1% high and 13% for 53 coordination numbers. Between like materials the Tauc gap did no better than predicting no change. There were too few cases to judge dielectric constant κ. No formation energy or thermal conductivity was compared.", "properties": {"density": {"bar": "met", "least_change_taken_as_resolved": "10%"}, "Young's modulus": {"bar": "missed, with an error in a change of 20%, against a bar of 13% and 44% for predicting no change", "least_change_taken_as_resolved": "22%"}, "refractive index": {"bar": "missed, with an error in a change of 11%, against a bar of 3.5% and 22% for predicting no change", "least_change_taken_as_resolved": "13%"}, "mean bond length": {"bar": "missed, with an error in a change of 2.7% among films, against a bar of 2% and 22% for predicting no change", "least_change_taken_as_resolved": "4%"}, "mean coordination number": {"bar": "missed, with an error in a change of 13% (15% among films), against a bar of 10% and 69% for predicting no change", "least_change_taken_as_resolved": "17%"}}, "failed": {"Tauc gap, between like materials": "an error in a change of 29%, against a bar of 9% and 24% for predicting no change"}}, "atoms_in_the_cell": {"Ge": 7, "Se": 73, "Si": 20}, "density_g_per_cm3": 3.659, "youngs_modulus_gpa": 13.907, "mean_coordination": 2.54, "mean_bond_length_angstrom": 2.321, "formation_energy_ev_per_atom": -0.277, "bulk_modulus_gpa": 10.608, "shear_modulus_gpa": 5.426, "failures": [], "structure_from_the_learned_potential": {"cubic_cell_side_angstrom": 14.58, "positions_angstrom": {"Ge": [[0.576, 6.767, 1.774], [2.435, 12.399, 13.339], [9.591, 2.584, 14.447], [4.747, 0.831, 13.471], [7.998, 3.279, 6.169], [6.476, 3.986, 13.528], [1.105, 9.314, 7.973]], "Se": [[9.525, 7.808, 5.29], [12.522, 0.889, 10.529], [2.08, 7.129, 7.841], [8.595, 2.21, 1.996], [3.49, 0.362, 6.753], [6.707, 10.052, 9.946], [1.778, 7.32, 3.751], [2.484, 8.201, 11.428], [13.899, 6.828, 9.94], [2.103, 3.569, 11.715], [5.546, 11.353, 2.356], [2.412, 9.26, 0.185], [6.658, 1.336, 6.472], [0.657, 11.471, 12.051], [5.196, 1.325, 11.169], [14.164, 2.59, 13.935], [12.287, 2.122, 2.65], [7.528, 7.941, 6.469], [9.444, 4.154, 3.054], [13.639, 9.077, 9.178], [8.07, 2.449, 12.667], [7.789, 4.456, 8.203], [8.149, 10.953, 8.272], [13.085, 0.177, 7.143], [1.528, 0.474, 9.613], [0.539, 10.134, 5.803], [10.674, 11.487, 5.73], [10.999, 0.749, 13.906], [10.945, 4.001, 10.193], [3.834, 3.41, 4.781], [0.189, 8.513, 0.202], [3.84, 3.485, 8.699], [14.58, 3.435, 8.508], [14.499, 8.028, 5.012], [7.707, 13.088, 4.541], [10.281, 7.176, 8.806], [5.905, 13.428, 14.148], [11.525, 12.072, 9.402], [10.705, 13.51, 2.626], [12.987, 5.949, 2.34], [4.855, 2.794, 0.239], [13.889, 13.735, 0.725], [12.595, 6.963, 11.882], [2.572, 10.969, 8.8], [0.195, 3.849, 4.801], [11.148, 9.234, 6.22], [10.181, 9.66, 11.396], [2.052, 5.187, 0.712], [4.298, 11.958, 5.903], [11.368, 11.565, 13.805], [8.349, 12.945, 11.437], [4.767, 0.2, 3.25], [7.986, 13.715, 0.723], [12.732, 10.605, 2.634], [1.567, 0.377, 5.399], [1.834, 1.587, 2.11], [8.704, 6.466, 11.872], [5.496, 5.126, 11.686], [4.217, 11.568, 11.998], [7.277, 5.691, 0.437], [9.025, 10.31, 2.433], [3.675, 7.5, 9.548], [10.544, 7.888, 0.289], [4.325, 9.588, 5.337], [9.415, 0.058, 8.378], [7.59, 4.738, 4.294], [2.308, 11.443, 0.955], [10.217, 2.407, 6.12], [7.633, 10.079, 13.735], [11.13, 4.547, 6.397], [2.426, 0.181, 13.558], [6.425, 9.049, 4.622], [10.918, 4.545, 14.32]], "Si": [[4.792, 1.391, 5.189], [12.825, 1.215, 0.595], [0.784, 3.354, 1.147], [10.709, 6.174, 10.816], [10.765, 11.378, 3.465], [10.016, 4.965, 8.352], [7.674, 12.169, 2.46], [1.867, 2.741, 9.596], [9.293, 12.608, 9.411], [4.238, 3.397, 10.949], [12.146, 12.335, 1.237], [9.294, 6.122, 14.01], [2.444, 10.479, 11.022], [8.141, 10.679, 11.599], [1.845, 2.371, 4.266], [5.473, 12.787, 4.13], [9.918, 9.756, 13.671], [14.08, 1.237, 8.91], [11.625, 14.257, 8.823], [13.793, 3.848, 2.744]]}}, "structure_relaxed_by_dft": {"cubic_cell_side_angstrom": 14.585, "positions_angstrom": {"Ge": [[0.484, 6.837, 1.798], [2.437, 12.422, 13.299], [9.607, 2.593, 14.448], [4.75, 0.789, 13.495], [8.039, 3.253, 6.176], [6.495, 3.936, 13.527], [1.007, 9.337, 7.949]], "Se": [[9.527, 7.74, 5.304], [12.443, 0.764, 10.481], [1.958, 7.143, 7.821], [8.609, 2.232, 1.994], [3.44, 0.442, 6.84], [6.703, 10.015, 9.921], [1.708, 7.437, 3.749], [2.67, 8.279, 11.354], [14.045, 6.825, 10.096], [2.087, 3.581, 11.784], [5.531, 11.48, 2.408], [2.348, 9.199, 0.102], [6.617, 1.38, 6.594], [0.659, 11.487, 12.003], [5.148, 1.301, 11.185], [14.176, 2.589, 13.976], [12.276, 2.12, 2.678], [7.542, 7.813, 6.505], [9.426, 4.186, 3.07], [13.708, 9.094, 9.389], [8.086, 2.406, 12.662], [7.901, 4.397, 8.245], [8.214, 10.77, 8.236], [13.128, 0.179, 7.093], [1.47, 0.487, 9.691], [0.302, 10.171, 5.827], [10.591, 11.451, 5.735], [11.023, 0.754, 13.928], [11.022, 3.954, 10.248], [3.807, 3.466, 4.862], [0.087, 8.546, 0.176], [3.781, 3.506, 8.753], [14.51, 3.446, 8.609], [14.364, 8.053, 4.979], [7.803, 13.217, 4.515], [10.435, 7.119, 8.79], [6.043, 13.401, 13.986], [11.544, 11.973, 9.238], [10.681, 13.528, 2.573], [12.923, 5.97, 2.424], [4.87, 2.755, 0.25], [13.899, 13.725, 0.738], [12.629, 6.946, 11.969], [2.497, 11.02, 8.703], [0.171, 3.879, 4.847], [11.18, 9.206, 6.144], [10.203, 9.632, 11.375], [1.951, 5.263, 0.704], [4.509, 12.057, 6.062], [11.438, 11.509, 13.789], [8.397, 12.932, 11.307], [4.8, 0.281, 3.328], [8.016, 13.754, 0.685], [12.694, 10.616, 2.666], [1.584, 0.38, 5.402], [1.858, 1.663, 2.152], [8.74, 6.432, 11.826], [5.502, 5.102, 11.707], [4.209, 11.7, 11.878], [7.293, 5.652, 0.416], [8.982, 10.356, 2.389], [3.694, 7.612, 9.362], [10.492, 7.886, 0.301], [4.375, 9.715, 5.452], [9.418, 14.526, 8.197], [7.551, 4.697, 4.311], [2.36, 11.392, 0.88], [10.238, 2.335, 6.067], [7.654, 10.143, 13.704], [11.229, 4.438, 6.413], [2.422, 0.178, 13.651], [6.366, 8.912, 4.69], [10.931, 4.554, 14.317]], "Si": [[4.774, 1.439, 5.281], [12.838, 1.211, 0.623], [0.749, 3.404, 1.192], [10.792, 6.144, 10.828], [10.711, 11.401, 3.465], [10.128, 4.898, 8.37], [7.678, 12.25, 2.448], [1.809, 2.754, 9.666], [9.307, 12.515, 9.281], [4.214, 3.387, 10.992], [12.138, 12.328, 1.227], [9.293, 6.114, 13.973], [2.456, 10.548, 10.932], [8.166, 10.668, 11.543], [1.842, 2.41, 4.318], [5.553, 12.883, 4.202], [9.928, 9.752, 13.653], [14.04, 1.218, 8.925], [11.624, 14.177, 8.707], [13.76, 3.871, 2.792]]}}, "run_times": ["melt and quench on a learned NEP in LAMMPS, and an anneal on PET-MAD-S 1.6, 6 runs (100 atoms): 840 to 1,318 s each on 4 vCPUs (AMD EPYC).", "r²SCAN+rVV10 relaxation in VASP, 6 runs (100 atoms): 326 to 2,002 s each on 16 vCPUs (AMD EPYC, Intel Xeon).", "r²SCAN response to a field in VASP, 4 runs (100 atoms): 1,154 to 2,774 s each on 16 vCPUs (AMD EPYC, Intel Xeon).", "r²SCAN+rVV10 force constants in VASP, 4 runs (100 atoms): 660 to 699 s each on 16 vCPUs (AMD EPYC).", "r²SCAN+rVV10 elastic constants in VASP, 6 runs (100 atoms): 725 to 2,162 s each on 16 vCPUs (AMD EPYC, Intel Xeon).", "HSE06 levels in VASP, 4 runs (100 atoms): 122 to 228 s each on 16 vCPUs (AMD EPYC).", "r²SCAN optical spectrum in VASP, 4 runs (100 atoms): 433 to 1,096 s each on 16 vCPUs (AMD EPYC, Intel Xeon)."]}